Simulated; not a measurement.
{"formula": "C6H4Cl2O2", "space_group": "P2_1/c", "property": "orbital make-up of the electronic states", "method": {"name": "r²SCAN+rVV10, with Löwdin's projections of the states", "program": "our DFT code", "known_error": "In our tests on 61 crystals, our DFT code and VASP agreed within 0.05 eV on a centre and 1 point on a share nine times in ten, but another choice of orbitals often changes a share by 10 to 60% of itself, and typically moves a centre by 0.1 eV, or by 0.3 for an early metal's d and 0.7 for a metal's p."}, "notes": ["Our DFT code projects the states on free atoms' orbitals, made orthogonal by Löwdin's method, and our own script averages over energy, so counts and shares are approximate.", "A shell's centre is the mean energy of the middle 80% of its filled states, over all its element's atoms, and its marks are the means around their 10% and 90% points. Its count includes its share of the bonds, so a formally empty shell has one too.", "Energies are from the valence-band top, and states are counted down to −12 eV. A shell may have gaps between its marks, so its centre is a mean and needn't be a level. Weight in a distant band can pull a mark far out, and the centre too.", "The shares of the highest filled and the lowest empty state are means over any states that are degenerate with them. Those within 0.3 eV can differ, since a flatter band nearby can outweigh that state.", "The rest of the states lies in shells that aren't named, such as most elements' outer s, or in no orbital, as between the atoms.", "The remaining notes are on the crystal's structure and ground state.", "In a crystal of molecules, the gap in r²SCAN+rVV10 was typically 35 to 45% narrower than by G₀W₀ in our tests."], "caution": "Some of these results are doubtful; see the notes after them.", "values": {"filled_shells": {"C 2p": {"electrons_per_atom": 2.6, "centre_eV": -5.31, "lower_mark_eV": -10.0, "upper_mark_eV": -0.6}, "H 1s": {"electrons_per_atom": 0.5, "centre_eV": -6.93, "lower_mark_eV": -11.0, "upper_mark_eV": -4.0}, "O 2p": {"electrons_per_atom": 4.7, "centre_eV": -5.53, "lower_mark_eV": -10.1, "upper_mark_eV": -2.1}, "Cl 3p": {"electrons_per_atom": 5.0, "centre_eV": -3.6, "lower_mark_eV": -6.9, "upper_mark_eV": -1.9}}, "shares_within_0.3_eV_of_the_valence_band_top_percent": {"C 2p": 66, "O 2p": 28, "Cl 3p": 4, "the rest": 2}, "shares_within_0.3_eV_of_the_conduction_band_bottom_percent": {"C 2p": 79, "Cl 3p": 6, "O 2p": 3, "H 1s": 2, "the rest": 11}, "shares_of_the_highest_filled_state_percent": {"C 2p": 65, "O 2p": 30, "Cl 3p": 4, "the rest": 1}, "shares_of_the_lowest_empty_state_percent": {"C 2p": 73, "Cl 3p": 6, "H 1s": 4, "O 2p": 3, "the rest": 14}}, "structure": {"cell": {"a": 7.187, "b": 9.944, "c": 10.551, "beta": 120.43}, "sites": [["C", "4e", 0.1856, 0.1318, 0.4055], ["C", "4e", 0.1991, 0.0061, 0.3533], ["C", "4e", 0.2307, 0.1453, 0.5491], ["C", "4e", 0.2562, 0.6078, 0.9419], ["C", "4e", 0.2897, 0.0325, 0.6391], ["C", "4e", 0.3024, 0.5934, 0.0872], ["H", "4e", 0.1396, 0.2183, 0.3337], ["H", "4e", 0.2216, 0.2427, 0.5915], ["H", "4e", 0.2825, 0.7394, 0.8143], ["H", "4e", 0.3772, 0.7216, 0.6233], ["O", "4e", 0.2682, 0.7347, 0.9015], ["O", "4e", 0.3603, 0.7029, 0.1755], ["Cl", "4e", 0.1427, 0.5116, 0.674], ["Cl", "4e", 0.3514, 0.0452, 0.8202]], "relaxed_in": "r²SCAN+rVV10", "starting_structure": "a measured one from the Crystallography Open Database"}, "ground_state": {"method": "r²SCAN+rVV10", "program": "our DFT code", "energy_above_hull_meV_per_atom": 238, "magnetic_order": "none"}, "notes_on_the_results": {"notes": ["What a shell has below the lowest energy that is counted, as in the 2s bands of N, O and F, is left out, so its count can be short. That limit may run through a band here, so the marks and centres of H 1s and O 2p may depend on it.", "The remaining notes are on the crystal's structure and ground state.", "Its volume ends 7% smaller than in the measured structure from which it began. The calculation leaves out thermal and zero-point expansion."]}, "run_times": {"this_property": ["Our DFT code, r²SCAN+rVV10 single point with density of states (56 atoms, 36 k-points, 288-point k-mesh for the density of states): 81 s on 16 vCPUs (AMD EPYC)."]}}